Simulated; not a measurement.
{"material": "amorphous Si₀.₆Ho₀.₄O₁.₈ on 4H-SiC", "family": "amorphous insulators on GaN and silicon carbide", "design": {"channel": "4H-SiC", "host": "Si", "guest": "Ho", "share": 0.4, "nitrogen": 0}, "what": "one cell of amorphous Si₀.₆Ho₀.₄O₁.₈", "formula": "Ho16O72Si24", "method": "Quenched from the melt with the learned potential PET-MAD, which also gave the vibrations, and relaxed with its cell in r²SCAN (our DFT code). The gap with vibrations is from one snapshot, so its difference from the gap at rest is noisy. A gap is at Γ. It passes over one filled level for every 20 anions, and up to as many empty ones that are spread over fewer than ten atoms. The optical permittivity is from r²SCAN in VASP.", "check_against_measurements": {"summary": "Barriers for holes were compared with 18 photoemission values from three groups, mostly of simple oxides on GaN. A change of insulator within one group's values was 0.63 eV off, against 1.03 eV for predicting no change, but among the metal oxides alone it was hardly better than predicting no change. Barriers for electrons failed the same check (1.6 eV off, no better than no change), and oxynitrides, the interface's own dipole and the other properties are unchecked.", "properties": {"barrier for holes": {"bar": "missed, with an error in a change of 0.63 eV, where 0.5 was allowed and predicting no change gives 1.03", "least_change_taken_as_resolved": "0.65 eV"}}, "failed": {"barrier for electrons": "an error in a change of 1.63 eV, against a bar of 0.50 and 1.60 for predicting no change"}}, "known_limit": "Against 12 measured cases on GaN and SiC, ten of this method's conduction edges were within about 0.8 eV, as often high as low. MgO's was about 3 eV too low, and that of an oxide of Al and Ti 1.5 eV too high. So a change in the barrier for electrons between insulators was no better than predicting none. Where our DFT code holds a lanthanide's 4f shell in the core, it uses pslibrary's PAW files with an added f projector. That projector was set by agreement with VASP, so a repeat in VASP isn't wholly independent.", "caveats": ["The learned potential treated Ho as Y. DFT has Ho with its 4f shell in the core, so the edges leave out any 4f levels.", "By our own rule, a cell is partly crystallised if its cations' strongest Bragg peak is over half a perfect crystal's. Glassy ones have 0.15 to 0.4 of it, and some lie between.", "The hybrid's gaps of these glasses can miss those of real films by about 2 eV either way. Silica's is 9.9 eV against a measured 8.9 (Afanas'ev and Stesmans, 2000), and MgO's barriers on GaN are 2.3 eV for holes and 0.1 for electrons, against a measured 1.2 and 2.8 (Supardan and colleagues, 2019)."], "quench_ps": 14.1, "partly_crystallised": false, "density_g_cm3": 4.796, "optical_permittivity_zz": 2.74, "gap_ev": {"r2scan": 4.782, "hse06": 5.883, "dielectric_dependent_pbe0": 7.758, "dielectric_dependent_pbe0_with_vibrations": 7.557}, "cations": {"Ho": {"anions_around": 6.75, "median_bond_angstrom": 2.302}, "Si": {"anions_around": 4.0, "median_bond_angstrom": 1.626}}, "largest_force_left_ev_angstrom": 0.031, "structure_from_learned_potential": {"lattice_angstrom": [[11.696, 0.0, 0.0], [0.0, 11.696, 0.0], [0.0, 0.0, 11.696]], "sites_fractional": [["Ho", 0.9732, 0.6089, 0.8695], ["O", 0.0265, 0.7825, 0.9258], ["Si", 0.2247, 0.7192, 0.1545], ["O", 0.8977, 0.735, 0.5482], ["Si", 0.713, 0.5474, 0.4452], ["Ho", 0.6167, 0.7349, 0.3084], ["Ho", 0.3022, 0.2405, 0.2429], ["O", 0.6723, 0.3468, 0.7798], ["O", 0.9882, 0.1266, 0.6665], ["O", 0.2414, 0.4812, 0.7236], ["O", 0.9516, 0.1049, 0.4365], ["Si", 0.434, 0.9183, 0.4851], ["Si", 0.0758, 0.2024, 0.7447], ["O", 0.0863, 0.9116, 0.7454], ["O", 0.6745, 0.8249, 0.9254], ["O", 0.8792, 0.9529, 0.5743], ["O", 0.477, 0.5992, 0.3078], ["Si", 0.6875, 0.218, 0.8211], ["O", 0.1053, 0.986, 0.5248], ["Ho", 0.4645, 0.4752, 0.4715], ["O", 0.6502, 0.4307, 0.4002], ["O", 0.1585, 0.2107, 0.1111], ["Ho", 0.2295, 0.8413, 0.6565], ["Si", 0.7481, 0.769, 0.0332], ["O", 0.5284, 0.4109, 0.9245], ["O", 0.4101, 0.1487, 0.8067], ["O", 0.2824, 0.3437, 0.8835], ["O", 0.8543, 0.4424, 0.925], ["O", 0.2518, 0.722, 0.0198], ["O", 0.1863, 0.6685, 0.6172], ["Si", 0.0217, 0.2018, 0.1368], ["Si", 0.2427, 0.476, 0.867], ["O", 0.414, 0.2711, 0.0803], ["O", 0.1585, 0.2698, 0.6556], ["O", 0.9807, 0.324, 0.4804], ["Si", 0.9876, 0.8815, 0.8342], ["Ho", 0.83, 0.0154, 0.2957], ["O", 0.1816, 0.9788, 0.066], ["Si", 0.253, 0.9654, 0.1826], ["O", 0.605, 0.6239, 0.4953], ["O", 0.0187, 0.2515, 0.2682], ["O", 0.9458, 0.0826, 0.1343], ["Si", 0.8364, 0.8324, 0.6306], ["Ho", 0.7784, 0.0504, 0.0146], ["O", 0.7735, 0.6265, 0.3479], ["O", 0.8246, 0.6662, 0.9784], ["Ho", 0.5423, 0.0097, 0.2363], ["Si", 0.5689, 0.443, 0.7931], ["Si", 0.3871, 0.5308, 0.2303], ["Si", 0.4325, 0.1751, 0.4474], ["O", 0.4817, 0.866, 0.3679], ["Ho", 0.6586, 0.2866, 0.2703], ["O", 0.1284, 0.7964, 0.4138], ["O", 0.6979, 0.1125, 0.1767], ["Si", 0.339, 0.706, 0.9153], ["Si", 0.9421, 0.2383, 0.3859], ["Ho", 0.0116, 0.8904, 0.0904], ["O", 0.7028, 0.8176, 0.6305], ["Si", 0.984, 0.042, 0.5585], ["O", 0.9426, 0.8776, 0.2735], ["O", 0.4543, 0.2803, 0.5332], ["O", 0.27, 0.603, 0.2143], ["O", 0.7955, 0.5274, 0.5551], ["O", 0.467, 0.7521, 0.9528], ["O", 0.3447, 0.5679, 0.8941], ["O", 0.3553, 0.0586, 0.1821], ["O", 0.8119, 0.2286, 0.3437], ["O", 0.2942, 0.9247, 0.478], ["O", 0.4101, 0.613, 0.6054], ["O", 0.8117, 0.2131, 0.8856], ["O", 0.5479, 0.9402, 0.0663], ["O", 0.9976, 0.3027, 0.8085], ["O", 0.6857, 0.9084, 0.305], ["O", 0.8877, 0.8118, 0.7587], ["Si", 0.2811, 0.5724, 0.6189], ["O", 0.4346, 0.4996, 0.1027], ["O", 0.6109, 0.15, 0.9237], ["Si", 0.9154, 0.5973, 0.5675], ["Si", 0.1697, 0.9248, 0.4151], ["O", 0.121, 0.513, 0.9153], ["O", 0.9712, 0.5547, 0.6866], ["O", 0.1503, 0.137, 0.8374], ["O", 0.2701, 0.4719, 0.5197], ["O", 0.3687, 0.4107, 0.2988], ["O", 0.514, 0.951, 0.8432], ["O", 0.6226, 0.3837, 0.1119], ["O", 0.6329, 0.1271, 0.7275], ["O", 0.3005, 0.176, 0.4113], ["O", 0.8123, 0.878, 0.0871], ["O", 0.1697, 0.994, 0.2945], ["Ho", 0.2721, 0.1637, 0.965], ["Si", 0.5437, 0.8667, 0.9526], ["O", 0.9303, 0.9802, 0.914], ["O", 0.6239, 0.5689, 0.8085], ["O", 0.5063, 0.1911, 0.3254], ["O", 0.3111, 0.774, 0.8023], ["Ho", 0.9857, 0.7152, 0.34], ["O", 0.6641, 0.6938, 0.1159], ["Ho", 0.3418, 0.2952, 0.6939], ["Ho", 0.6938, 0.5316, 0.9942], ["Si", 0.9105, 0.317, 0.9148], ["Ho", 0.0892, 0.4302, 0.5738], ["O", 0.2926, 0.8327, 0.204], ["O", 0.0014, 0.5639, 0.4648], ["O", 0.9574, 0.2805, 0.0398], ["O", 0.0882, 0.7277, 0.1734], ["Ho", 0.5589, 0.7133, 0.6633], ["O", 0.4769, 0.0521, 0.496], ["O", 0.4776, 0.4228, 0.6969], ["Si", 0.5308, 0.0853, 0.8193], ["Si", 0.4917, 0.3814, 0.0561], ["O", 0.4478, 0.8523, 0.6044]]}, "structure_after_r2scan": {"lattice_angstrom": [[11.645, -0.12, 0.489], [-0.12, 11.52, 0.078], [0.489, 0.078, 11.548]], "sites_fractional": [["Ho", 0.9808, 0.6144, 0.8624], ["O", 0.0268, 0.7851, 0.9353], ["Si", 0.2272, 0.7224, 0.1377], ["O", 0.8891, 0.7314, 0.5537], ["Si", 0.7087, 0.5525, 0.4392], ["Ho", 0.6153, 0.7388, 0.3048], ["Ho", 0.2927, 0.2456, 0.2389], ["O", 0.6859, 0.347, 0.7633], ["O", 0.9929, 0.1205, 0.6708], ["O", 0.2542, 0.4766, 0.7312], ["O", 0.948, 0.1041, 0.4389], ["Si", 0.4274, 0.9172, 0.4738], ["Si", 0.0825, 0.1976, 0.7426], ["O", 0.1175, 0.9158, 0.7626], ["O", 0.6924, 0.8396, 0.9302], ["O", 0.8628, 0.9552, 0.5903], ["O", 0.4682, 0.6071, 0.3021], ["Si", 0.6954, 0.2195, 0.8172], ["O", 0.0859, 0.966, 0.5252], ["Ho", 0.452, 0.4847, 0.4602], ["O", 0.6433, 0.4391, 0.3887], ["O", 0.1524, 0.2171, 0.1158], ["Ho", 0.2559, 0.834, 0.6756], ["Si", 0.7555, 0.77, 0.0344], ["O", 0.5285, 0.3952, 0.91], ["O", 0.4148, 0.1461, 0.8066], ["O", 0.2771, 0.3394, 0.8924], ["O", 0.8539, 0.4455, 0.9223], ["O", 0.2537, 0.739, 0.9978], ["O", 0.1728, 0.6695, 0.6628], ["Si", 0.0129, 0.2084, 0.1377], ["Si", 0.2428, 0.4735, 0.8768], ["O", 0.4066, 0.2706, 0.0761], ["O", 0.1711, 0.2655, 0.6477], ["O", 0.9628, 0.3211, 0.4921], ["Si", 0.0004, 0.8851, 0.8399], ["Ho", 0.8253, 0.0165, 0.3038], ["O", 0.1878, 0.9865, 0.0685], ["Si", 0.258, 0.9657, 0.1821], ["O", 0.5986, 0.633, 0.4861], ["O", 0.9931, 0.2652, 0.2674], ["O", 0.9447, 0.0825, 0.1393], ["Si", 0.8344, 0.8267, 0.6481], ["Ho", 0.7737, 0.0434, 0.0161], ["O", 0.7808, 0.6334, 0.3413], ["O", 0.8264, 0.6656, 0.972], ["Ho", 0.5394, 0.0194, 0.2439], ["Si", 0.5797, 0.4412, 0.7801], ["Si", 0.3908, 0.5354, 0.2183], ["Si", 0.4202, 0.184, 0.4359], ["O", 0.466, 0.8607, 0.3522], ["Ho", 0.6655, 0.2905, 0.2642], ["O", 0.1328, 0.7753, 0.4087], ["O", 0.704, 0.1157, 0.1803], ["Si", 0.3631, 0.6987, 0.916], ["Si", 0.9233, 0.2394, 0.3957], ["Ho", 0.013, 0.8956, 0.0969], ["O", 0.7012, 0.8024, 0.6729], ["Si", 0.9746, 0.0393, 0.5607], ["O", 0.9411, 0.8777, 0.283], ["O", 0.4393, 0.2853, 0.5267], ["O", 0.2778, 0.6021, 0.1829], ["O", 0.7789, 0.5257, 0.5519], ["O", 0.4811, 0.7472, 0.9705], ["O", 0.3497, 0.5586, 0.9097], ["O", 0.3593, 0.0631, 0.1794], ["O", 0.7916, 0.2205, 0.3676], ["O", 0.2856, 0.9146, 0.4911], ["O", 0.3927, 0.6245, 0.5863], ["O", 0.8135, 0.214, 0.8844], ["O", 0.5642, 0.9441, 0.0755], ["O", 0.004, 0.3076, 0.7986], ["O", 0.676, 0.9153, 0.3179], ["O", 0.9115, 0.8107, 0.7596], ["Si", 0.266, 0.5746, 0.6232], ["O", 0.4652, 0.5004, 0.0971], ["O", 0.6078, 0.1545, 0.9247], ["Si", 0.9022, 0.5903, 0.5696], ["Si", 0.1659, 0.9069, 0.422], ["O", 0.1183, 0.516, 0.921], ["O", 0.9503, 0.5442, 0.6888], ["O", 0.1514, 0.1397, 0.84], ["O", 0.2461, 0.4849, 0.5188], ["O", 0.3576, 0.4167, 0.2921], ["O", 0.5166, 0.95, 0.8561], ["O", 0.6313, 0.3671, 0.0933], ["O", 0.6456, 0.1236, 0.7266], ["O", 0.2891, 0.1772, 0.4075], ["O", 0.8171, 0.8743, 0.0978], ["O", 0.175, 0.9841, 0.3023], ["Ho", 0.2679, 0.1576, 0.9674], ["Si", 0.5561, 0.8679, 0.9624], ["O", 0.9352, 0.9854, 0.9155], ["O", 0.6268, 0.5706, 0.8052], ["O", 0.5, 0.2102, 0.3113], ["O", 0.3742, 0.7523, 0.7873], ["Ho", 0.9831, 0.7093, 0.3392], ["O", 0.6611, 0.6926, 0.1158], ["Ho", 0.3462, 0.2975, 0.7031], ["Ho", 0.6874, 0.5352, 0.9848], ["Si", 0.911, 0.3202, 0.9114], ["Ho", 0.073, 0.4199, 0.5836], ["O", 0.2988, 0.8318, 0.188], ["O", 0.9969, 0.5574, 0.4668], ["O", 0.9551, 0.2822, 0.0355], ["O", 0.0903, 0.7289, 0.1687], ["Ho", 0.5433, 0.7105, 0.6648], ["O", 0.4695, 0.0548, 0.4648], ["O", 0.4906, 0.4314, 0.6845], ["Si", 0.5354, 0.0856, 0.8228], ["Si", 0.5002, 0.3711, 0.0478], ["O", 0.4571, 0.8619, 0.5944]]}, "run_times": ["r²SCAN and HSE06 on the channel's crystal in our DFT code (8 atoms): 8 s on 16 vCPUs (Intel Xeon).", "melt, quench and vibrations of the glass with PET-MAD, 6 runs (112 atoms): 2,403 to 2,603 s each on 4 vCPUs (AMD EPYC).", "r²SCAN relaxation of the glass in our DFT code, 6 runs (112 atoms): 119 to 552 s each on 16 vCPUs (AMD EPYC, Intel Xeon).", "levels of the glass in our DFT code, once with HSE06 and twice with dielectric-dependent PBE0, 6 runs (112 atoms): 223 to 451 s each on 16 vCPUs (AMD EPYC, Intel Xeon).", "melt and quench of the insulator on the channel with PET-MAD, 10 runs (278 atoms): 1,169 to 2,249 s each on 16 vCPUs (AMD EPYC).", "r²SCAN relaxation of the stack in our DFT code, 10 runs (374 atoms): 228 to 746 s each on 16 vCPUs (Intel Xeon)."]}